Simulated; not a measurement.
{"step": "Ge–H → bare Ge + H in a nearby bond, in a cell of charge +1", "site": "a dangling bond on Ge, backed by two Si and one Ge", "place": "1.4 Å into the Si₀.₂₅Ge₀.₇₅ from interface 1, relaxed Si₀.₂₅Ge₀.₇₅(001) under SiO₂", "stack": "SiO₂ on relaxed Si₀.₂₅Ge₀.₇₅(001)", "series": ["H that leaves one passivated site, to end in a nearby bond (at H107, a dangling bond on Ge, backed by two Si and one Ge) in a stack of SiO₂ on relaxed Si₀.₂₅Ge₀.₇₅(001), by the charge", "the step X–H → bare X + H in a nearby bond, in a cell of charge +1 (X is the site's own atom), at the dangling bonds in a stack of SiO₂ on relaxed Si₀.₂₅Ge₀.₇₅(001)", "X–H → bare X + H in a nearby bond, in a cell of charge +1 (X is the site's own atom), at the dangling bond that H107 leaves in a stack of SiO₂ on relaxed Si₀.₇₅Ge₀.₂₅(001), and in stacks of the same bonding, by the channel's share of Ge"], "model": "The clean cell has 212 atoms and is 11.2 × 11.2 Å in the plane. It repeats 18 Å of Si₀.₂₅Ge₀.₇₅ and 12 Å of amorphous SiO₂, with no vacuum. In the plane the Si₀.₂₅Ge₀.₇₅ has r²SCAN's lattice constant (a = 5.611 Å). The alloy is ordered, but its atoms that bond to the film's anions are all Si, and those that bear H are Ge. Its band edges are those of a 16-atom cell of another order, which in r²SCAN lay within 0.06 eV (about 10% of the gap) of the mean of six random 64-atom ones. The film is one small, fully bonded network of about 2.2 g/cm³, which stands in for the glass. The channel's atoms with one, two and three bonds to O number 5, 2 and 1 at interface 1, and 4, 3 and 2 at interface 2. The cell has the bonds of a model of SiO₂ on relaxed Si₀.₅Ge₀.₅(001). That is one of 48 networks that were annealed by switching bonds under a model of springs, with four H atoms on chosen sorts of site. The learned potential PET-MAD relaxed the lowest, and r²SCAN chose among eight for a low energy, a clean gap, a small field in the channel and a usual density. The cell was aged until 47 anneals and pushes with PET-MAD proposed nothing that r²SCAN put 0.01 eV lower. r²SCAN then relaxed its atoms and its period. A real interface has many local structures, and this is only one. The alloy's order has two planes of pure Ge and two of half Ge in turn, which a trend with depth will follow.", "method": "Plane-wave PAW DFT in our DFT code, with waves that fade out about a cutoff of 510 eV and end at 561, the one k-point (¼, ¼, ¼) and 0.01 eV of Gaussian smearing. A model of springs sketched routes for this step, with its possible partners and the sides from which they meet. A learned potential followed those, and proposed 3 routes. The meta-GGA r²SCAN took a single point at each one's top, and relaxed the ends of each, with all atoms free in a fixed lattice. It ran a climbing-image nudged elastic band of five inner images on 2 of them, and the one with about the lowest top is given, with a preference for the named bonds and for low ends. The screened hybrid HSE06 then relaxed that route's ends and band again. The values in the double range-separated hybrid HISS are single points on HSE06's structures. A charge's periodic images are removed by this study's own solution of Komsa and Pasquarello's model for layered dielectrics. A band edge is the bulk's in the same functional, lined up by the potential in its layer. Every functional's start, top and end were solved with a search for lower electronic states. This is one step at one site of one model, and another mechanism can be lower. The energies have no vibrations, tunnelling or temperature.", "known_errors": "Against 10 measured activation energies of H₂'s reaction with dangling bonds and of the H's loss, with zero-point terms, HSE06 was 0.35 eV off on average (16% of their size). That missed our marks, but beat predicting no change between like cases. The others' mean misses were: HISS 0.36 eV (17%), r²SCAN 0.39 eV (18%). At the Si and Ge of a channel, its barriers counted from H₂ in the gas were on average 0.33 eV too low (21%), and its energies to free an H atom 0.48 eV too high (18%). Some of the measured barriers count from H₂ dissolved in the oxide, which could move that first error by 0.1 eV (6%) either way. Those are all in Si, SiGe, SiC or SiO₂, and no other material's, passivant's or step's energy was checked. This stack's HSE06 barrier for electrons from Si₀.₂₅Ge₀.₇₅ into amorphous SiO₂, as a mean over its interfaces, is 0.81 eV (26%) under one laboratory's measurement. In 162 cases drawn at random, a wider search from another seed found a top over 0.1 eV lower in r²SCAN for 11, by up to 1.05 eV (65% of its barrier). In 124 cases, VASP's r²SCAN barrier on the same structures differed by 0.01 eV on average (0.9%).", "notes": ["In HSE06, HISS and r²SCAN the start has a hole in the stack's own bands, or on atoms further from the site. Its energy then may depend on this thin cell, so no barrier or reaction energy uses it."], "conventions": "The reaction energy is the end's less the start's. Each is this route's own local minimum, with the reactants or the products side by side, and their lowest form can lie well under it. Atoms keep their numbers in the clean stack, but for added ones and the site's own H, which follow those, and z runs across the layers. Each near atom is given in one periodic image, so a bond may cross the cell's edge. An IAO charge is an atom's charge in our DFT code's intrinsic atomic orbitals. This thin cell's gap is wider than the bulk's, so it can hold a carrier on atoms that it would leave in a thick layer.", "bonds_in_HSE06": {"broken": ["Si92–Si99", "Ge100–H213"], "formed": ["Si92–H213", "Si99–H213"]}, "reverse_barrier_eV": {"HSE06": 0.55, "HISS": 0.71, "r²SCAN": 0.53}, "eV over the neutral passivated site alone and a hole at the valence edge of Si₀.₂₅Ge₀.₇₅": {"top": {"HSE06": 2.25, "HISS": 2.33, "r²SCAN": 2.36}, "end": {"HSE06": 1.7, "HISS": 1.62, "r²SCAN": 1.83}}, "paths": {"HSE06": {"distance_along_it_angstrom": [0.0, 0.58, 1.24, 1.92, 2.58, 3.2, 3.88], "uncorrected_energy_eV": [0.0, 0.13, 0.81, 1.44, 1.8, 1.42, 1.24], "lengths_angstrom": {"Si92–Si99": [2.39, 2.4, 2.43, 2.41, 2.57, 2.88, 3.11], "Si92–H213": [3.22, 2.96, 2.38, 1.75, 1.58, 1.63, 1.67], "Si99–H213": [4.03, 3.64, 3.14, 2.75, 2.11, 1.68, 1.62], "Ge100–H213": [1.53, 1.53, 1.54, 1.68, 2.15, 2.66, 3.07]}}, "r²SCAN": {"distance_along_it_angstrom": [0.0, 0.61, 1.31, 1.91, 2.59, 3.29, 3.91], "uncorrected_energy_eV": [0.0, 0.15, 0.9, 1.55, 1.89, 1.5, 1.36], "lengths_angstrom": {"Si92–Si99": [2.39, 2.4, 2.43, 2.41, 2.57, 2.94, 3.14], "Si92–H213": [3.22, 2.94, 2.31, 1.75, 1.57, 1.64, 1.67], "Si99–H213": [4.02, 3.6, 3.08, 2.75, 2.09, 1.66, 1.62], "Ge100–H213": [1.52, 1.53, 1.54, 1.68, 2.17, 2.73, 3.07]}}}, "hydrogen's_vibrations_in_r²SCAN": {"moving_atoms_with_all_others_held": ["H213"], "harmonic_modes_per_cm": {"start": [605, 618, 2136], "top": ["622i", 498, 1719], "end": [543, 850, 1682]}, "zero_point_energy_to_add_eV": {"barrier": {"H": -0.071, "D": -0.05}, "reverse_barrier": {"H": -0.053, "D": -0.038}, "reaction_energy": {"H": -0.018, "D": -0.012}}}, "rates": {"about": "Estimates as (kT/h) exp(−barrier/kT), with any zero-point term above, and with no entropy or tunnelling. They are for atoms that already lie as at that end, so the supply of a reactant isn't in them. A barrier under 0.15 eV has none, nor has a path with no top between its ends, or an end that is held or that lies over a dip. The isotope ratio is from the harmonic partition functions of the modes above. An error of 0.1 eV is a factor of 18 at 125 °C, and of 6 at 400 °C.", "reverse at 125 °C": {"log10_per_second": {"HSE06": 6.6, "HISS": 4.6, "r²SCAN": 6.9}, "spread_in_decades": 2.3, "rate_over_that_with_D_for_every_moving_H": 1.7}, "reverse at 400 °C": {"log10_per_second": {"HSE06": 9.4, "HISS": 8.2, "r²SCAN": 9.6}, "spread_in_decades": 1.4, "rate_over_that_with_D_for_every_moving_H": 1.5}}, "electrons_in_HSE06": {"gap of Si₀.₂₅Ge₀.₇₅, eV": 0.83, "start": {"iao_charges": {"H213": -0.03, "Ge100": 0.02, "Si92": 0.01, "Si99": 0.58}, "hirshfeld_spins": {"Ge21": 0.02, "Ge37": 0.02, "Ge44": 0.02, "Ge22": 0.02}}, "top": {"iao_charges": {"H213": 0.04, "Ge100": 0.0, "Si92": 0.07, "Si99": 0.63}, "hirshfeld_spins": {"Ge100": 0.51}, "localised orbitals over the valence edge of Si₀.₂₅Ge₀.₇₅": [{"eV": -0.78, "spin": "up", "filling": 1.0, "largest_shares": {"Ge100": 0.27, "Ge93": 0.06, "Si92": 0.05, "Ge82": 0.04}}, {"eV": 0.43, "spin": "down", "filling": 0.0, "largest_shares": {"Ge100": 0.32, "Si92": 0.08, "H213": 0.06, "Ge83": 0.05}}]}, "end": {"iao_charges": {"H213": -0.12, "Ge100": -0.03, "Si92": 0.22, "Si99": 0.76}, "hirshfeld_spins": {"Ge100": 0.51, "Si92": 0.09}, "localised orbitals over the valence edge of Si₀.₂₅Ge₀.₇₅": [{"eV": 0.28, "spin": "down", "filling": 0.0, "largest_shares": {"Ge100": 0.34, "Si92": 0.11}}]}}, "ends_in_HSE06": {"start": [{"atom": "H213", "bonds_angstrom": {"Ge100": 1.525}}, {"atom": "Ge100", "bonds_angstrom": {"H213": 1.525, "Si92": 2.37, "Si97": 2.432, "Ge93": 2.45}, "bond_angles_degrees": [102.2, 103.1, 107.8, 109.6, 113.0, 119.3]}, {"atom": "Si92", "bonds_angstrom": {"Ge100": 2.37, "Ge83": 2.389, "Si99": 2.391, "Ge84": 2.411}, "bond_angles_degrees": [96.6, 97.3, 108.8, 109.7, 113.4, 125.6]}, {"atom": "Si99", "bonds_angstrom": {"O182": 1.659, "Si92": 2.391, "Si104": 2.421, "Ge91": 2.45}, "bond_angles_degrees": [101.4, 105.1, 107.1, 107.7, 115.3, 119.5]}], "end": [{"atom": "H213", "bonds_angstrom": {"Si99": 1.62, "Si92": 1.667}, "bond_angles_degrees": [142.5]}, {"atom": "Ge100", "bonds_angstrom": {"Si92": 2.345, "Ge93": 2.428, "Si97": 2.439}, "bond_angles_degrees": [102.3, 111.1, 111.2]}, {"atom": "Si92", "bonds_angstrom": {"H213": 1.667, "Ge100": 2.345, "Ge83": 2.366, "Ge84": 2.374}, "bond_angles_degrees": [98.2, 102.4, 106.0, 106.2, 118.0, 123.3]}, {"atom": "Si99", "bonds_angstrom": {"H213": 1.62, "O182": 1.632, "Si104": 2.4, "Ge91": 2.424}, "bond_angles_degrees": [99.8, 100.6, 103.8, 114.1, 116.5, 121.9]}]}, "near_atoms_in_HSE06_angstrom": {"start": {"H213": [1.32, 1.31, 1.14], "Si92": [0.0, -0.11, -1.43], "Si99": [-1.83, -0.87, -0.09], "Ge100": [1.12, 1.66, -0.33], "O182": [-1.65, -1.0, 1.55], "Si97": [-0.61, 3.38, -0.24], "Ge83": [-1.26, 1.25, -2.94], "Ge84": [1.48, -1.52, -2.71], "O195": [-0.8, 3.33, 1.42], "Si104": [-3.57, 0.81, -0.25], "O189": [0.64, -3.63, 1.13], "O201": [3.84, -0.17, 1.1], "Si113": [-2.33, -2.0, 2.62], "O156": [2.55, 0.98, 3.12], "Ge91": [-2.64, -2.89, -1.22], "O154": [-3.99, 1.25, 1.28], "Ge93": [3.1, 2.66, -1.36], "O158": [-1.76, -3.48, 2.29], "Si124": [1.77, 0.29, 4.37], "O183": [1.7, 4.12, 1.6], "Si117": [0.27, 4.11, 2.36], "Si123": [4.0, 0.45, 2.6], "Ge74": [0.25, 2.67, -4.2], "O209": [-3.93, -2.11, 2.42], "Ge88": [-4.04, -1.62, -2.8], "Ge82": [1.69, 4.12, -2.77], "Si96": [-5.37, -0.18, -1.42]}, "top, those over 0.1 Å from the start": {"H213": [0.0, 0.0, 0.0], "Si92": [0.04, -0.12, -1.57], "Ge100": [1.16, 1.76, -0.4], "Ge83": [-1.33, 1.32, -2.93], "Ge93": [3.2, 2.7, -1.41]}, "end, those over 0.1 Å from the start": {"H213": [-0.57, -0.72, -0.54], "Si92": [0.3, 0.09, -1.72], "Si99": [-2.08, -0.95, 0.01], "Ge100": [1.23, 1.76, -0.36], "O182": [-1.81, -0.99, 1.61], "Ge84": [1.6, -1.57, -2.82], "Si113": [-2.38, -2.05, 2.71], "Ge93": [3.2, 2.73, -1.4], "O209": [-3.98, -2.19, 2.54]}}, "other_routes_in_r²SCAN": ["Its top lies 0.16 eV over the given one's."], "run_times": ["r²SCAN relaxation in our DFT code (212 atoms): 55 s on 16 vCPUs (AMD EPYC).", "r²SCAN single point with a search for lower states in our DFT code, 4 runs (212 atoms): 140 to 414 s each on 16 vCPUs (AMD EPYC, AMD EPYC 9755, Intel Xeon).", "sketches of the reaction's routes from a model of springs: 4 s on 2 vCPUs (AMD EPYC).", "searches for saddles and their ends with a learned potential, and not DFT (212 atoms): 33 s on one shared H100.", "r²SCAN single point in our DFT code, 3 runs (212 atoms): 127 to 318 s each on 16 vCPUs (AMD EPYC, Intel Xeon).", "r²SCAN relaxation of a reaction's end in our DFT code, 6 runs (212 atoms): 162 to 479 s each on 16 vCPUs (AMD EPYC, Intel Xeon).", "r²SCAN elastic band in our DFT code, 2 runs (212 atoms): 1,290 to 1,350 s each on 32 vCPUs (AMD EPYC).", "HSE06 relaxation in our DFT code (212 atoms): 328 s on 16 vCPUs (AMD EPYC).", "HSE06 single point with a search for lower states in our DFT code (212 atoms): 38 s on one H200.", "HSE06 relaxation of a reaction's end in our DFT code, 2 runs (212 atoms): 242 to 367 s each on 32 vCPUs (AMD EPYC).", "HSE06 elastic band in our DFT code (212 atoms): 5,934 s on 32 vCPUs (AMD EPYC).", "HSE06 single point with a search for lower states in our DFT code, 3 runs (212 atoms): 789 to 1,741 s each on 32 vCPUs (AMD EPYC, Intel Xeon).", "HISS single point with a search for lower states in our DFT code, 3 runs (212 atoms): 723 to 1,090 s each on 32 vCPUs (AMD EPYC, Intel Xeon).", "HISS single point with a search for lower states in our DFT code (212 atoms): 64 s on one H100.", "r²SCAN displacements of hydrogen in our DFT code, 3 runs (212 atoms): 386 to 976 s each on 16 vCPUs (AMD EPYC, Intel Xeon Platinum 8488C)."]}